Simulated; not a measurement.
{"formula": "Ba7Ca5", "space_group": "C2/m", "property": "relaxed structure and formation energy", "method": {"name": "r²SCAN", "program": "dft", "known_error": "On alloys and other crystals with few anions or none in our tests, it missed measured formation enthalpies by 0.05 eV per atom and volumes by 1.5% on average. Its competing phases and elements may have used any of our builds. Put on one zero, their energies agreed within 0.13 meV per atom in nine of ten, but about one magnetic run in fifty ended in another state."}, "notes": ["A learned potential took the relaxation's first steps, and DFT finished it. No distortion of lower symmetry was looked for, except any that an order of spins or orbitals brings, so the crystal may be unstable against one.", "The hull is built from a list of measured and predicted phases of these elements, in the same method. Most of those were relaxed by a learned potential and then loosely by DFT, which in a few left the potential's cell as it was.", "The states at the Fermi level are averaged over about 0.1 eV.", "A label such as Ba1 counts that element's sites, in the structure's order.", "The formation energy is relative to bcc Ba and fcc Ca."], "caution": "Some of these results are doubtful; see the notes after them.", "values": {"formation_energy_eV_per_atom": 0.025, "energy_above_hull_meV_per_atom": 25, "cohesive_energy_eV_per_atom": 2.03, "band_gap_eV": 0.0, "states_at_fermi_level_per_eV_per_atom": 0.85, "unenhanced_sommerfeld_coefficient_mJ_per_K2_per_mol_of_atoms": 2.0, "density_g_per_cm3": 2.84, "volume_Å3_per_atom": 56.66, "magnetic_order": "ferromagnetic", "kind_of_order_is_decided_in_this_method": true, "net_moment_μB_per_formula_unit": 0.82, "dimensions_of_bonding": 3, "is_polar": false, "nearest_neighbours_Å": {"Ca–Ca": 3.93, "Ba–Ca": 4.11, "Ba–Ba": 4.16}, "neighbours": {"Ba1": "6 Ba (2 at 4.16 and 4 at 4.68 Å) and 8 Ca (2 at 4.30, 4 at 4.36 and 2 at 4.60 Å)", "Ba2": "7 Ba at 4.16 to 4.85 Å and 6 Ca (3 at 4.18, 1 at 4.30 and 2 at 4.63 Å)", "Ba3": "5 Ca (1 at 4.14, 2 at 4.16 and 2 at 4.74 Å) and 8 Ba at 4.23 to 4.85 Å", "Ba4": "4 Ca (2 at 4.11, 1 at 4.12 and 1 at 4.29 Å) and 7 Ba at 4.30 to 4.68 Å", "Ca1": "2 Ca at 4.02 Å and 6 Ba (4 at 4.16 and 2 at 4.30 Å)", "Ca2": "2 Ca at 3.97 and 4.02 Å and 8 Ba at 4.11 to 4.74 Å", "Ca3": "3 Ca (2 at 3.93 and 1 at 3.97 Å) and 8 Ba at 4.12 to 4.63 Å"}, "lowest_mixture_of_other_formulas": [{"formula": "Ba", "share_of_atoms": 0.583}, {"formula": "Ca", "share_of_atoms": 0.417}], "energy_above_that_mixture_meV_per_atom": 25}, "structure": {"cell": {"a": 14.603, "b": 6.824, "c": 13.647, "beta": 90.55}, "sites": [["Ba", "2a", 0, 0, 0], ["Ba", "4i", 0.1712, 0, 0.2457], ["Ba", "4i", 0.3372, 0, 0.5018], ["Ba", "4i", 0.4914, 0, 0.2349], ["Ca", "2c", 0, 0, 0.5], ["Ca", "4i", 0.1634, 0, 0.7392], ["Ca", "4i", 0.3145, 0, 0.9824]], "relaxed_in": "r²SCAN", "before_relaxation": {"source": "a calculated one from the Alexandria database", "space_group": "C2/m", "cell": {"a": 14.22, "b": 6.727, "c": 13.404, "beta": 90.09}, "sites": [["Ba", "2a", 0, 0, 0], ["Ba", "4i", 0.1704, 0, 0.2475], ["Ba", "4i", 0.3346, 0, 0.501], ["Ba", "4i", 0.4959, 0, 0.242], ["Ca", "2c", 0, 0, 0.5], ["Ca", "4i", 0.1656, 0, 0.7462], ["Ca", "4i", 0.3203, 0, 0.991]]}}, "notes_on_the_results": {"notes": ["Another structure of this formula, one from Alexandria in space group Cmmm, lies 6 meV per atom below the crystal. That structure has a formation energy of 0.019 eV per atom and 55.9 Å³ per atom, and is listed with 12 atoms in its primitive cell. On its own mesh of k-points, that structure's gap is zero in r²SCAN.", "DFT often gives a metal weak moments that the real one lacks, so this one's may not be real."]}, "run_times": {"relaxation_and_ground_state": ["The learned potential PET-MAD, first guess at the structure, which DFT may not use (12 atoms): 12 s on 4 vCPUs (Intel Xeon).", "r²SCAN single point, 2 runs (12 atoms): 16 s (48 k-points, light settings) and 55 s (16 k-points, spin-polarised) on 4 vCPUs (AMD EPYC).", "r²SCAN single point, 10 runs (spin-polarised, light settings): from 25 s to 2.4 min (both of those: 12 atoms, 48 k-points) on 16 vCPUs, summing to 9.9 min.", "r²SCAN relaxation, 6 runs: from 15 s (12 atoms, 144 k-points, 2 steps) to 3.6 min (24 atoms, 64 k-points, spin-polarised, 4 steps) on 16 vCPUs, summing to 10 min.", "r²SCAN single point with band energies (12 atoms, 128 k-points, bands at 109 k-points, spin-polarised): 74 s on 16 vCPUs (AMD EPYC).", "Together these used 5.8 vCPU-hours."]}}